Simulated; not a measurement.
{"formula": "BeSO4·4H2O", "space_group": "I-4c2", "property": "band gap", "method": {"name": "HSE06, without phonons or spin–orbit coupling, but for the values that name the coupling", "program": "dft", "known_error": "In our tests on crystals of molecules or rare-gas atoms, HSE06's gap was 2 to 4.6 eV narrower than our G₀W₀'s and 3.8 narrower than one measured band gap, though 0.3 above one edge of absorption."}, "notes": ["Coordinates of k are in the reciprocal axes of the conventional cell."], "values": {"band_gap_eV": 7.41, "gap_type": "indirect", "valence_top_at": "zone-boundary point k = (0.5, 0.5, 0)", "conduction_bottom_at": "Γ", "least_direct_gap_eV": 7.54, "least_direct_gap_at": "Γ", "band_gap_with_spin_orbit_eV": 7.41}, "structure": {"cell": {"a": 8.021, "c": 10.41}, "sites": [["Be", "4b", 0, 0, 0], ["H", "16i", 0.0426, 0.2314, 0.1182], ["H", "16i", 0.1269, 0.218, 0.3856], ["S", "4c", 0, 0.5, 0.25], ["O", "16i", 0.0847, 0.373, 0.6698], ["O", "16i", 0.1047, 0.1374, 0.0787]], "relaxed_in": "r²SCAN+rVV10", "starting_structure": "a measured one from the Crystallography Open Database"}, "ground_state": {"method": "r²SCAN+rVV10", "program": "dft", "energy_above_hull_meV_per_atom": 0, "band_gap_eV": 6.07, "magnetic_order": "none"}, "notes_on_the_results": {"notes": ["Spin–orbit coupling doesn't change the gap in r²SCAN on this structure, and so is taken not to change HSE06's."]}, "run_times": {"this_property": ["HSE06 single point with band energies (36 atoms, 16 k-points, bands at 2 k-points): 18 s on 16 vCPUs (AMD EPYC).", "r²SCAN single point (36 atoms, 3×3×3 k-mesh): 10 s on 4 vCPUs (AMD EPYC).", "r²SCAN single point (36 atoms, 5×5×5 k-mesh): 8 s on 16 vCPUs (AMD EPYC).", "r²SCAN single point with band energies (36 atoms, 3×3×3 k-mesh, bands at 38 k-points): 10 s on 16 vCPUs (AMD EPYC).", "r²SCAN single point with band energies (36 atoms, 3×3×3 k-mesh, bands at 7 k-points): 15 s on 4 vCPUs (AMD EPYC).", "r²SCAN+SOC single point with band energies (36 atoms, 3×3×3 k-mesh, with a search for the band edges over many further k-points): 37 s on 16 vCPUs (AMD EPYC).", "Together these used 21 vCPU-minutes.", "Of these, the runs added for a study of the band edges with spin–orbit coupling (methods run: r²SCAN, r²SCAN+SOC) used 16 vCPU-minutes.", "A calculation may also rest on runs that weren't added for it."]}}